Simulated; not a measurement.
{"formula": "BaPt6Ga12", "space_group": "R-3m", "property": "plasma frequency and Fermi velocity", "method": {"name": "r²SCAN", "program": "The DFT code and BoltzTraP2 26.3.1", "known_error": "In our tests on 28 metals, its plasma frequencies missed the measured ones by 13% in the median and were mostly too high, most of all in the magnets Fe and FeSn, at 1.7 and 2.6 times the measured."}, "notes": ["BoltzTraP2 interpolated the bands from 3744 irreducible k-points. The sums over the Fermi surface are at 300 K, without spin–orbit coupling. The plasma frequency is Drude's, unscreened. All electrons are taken to have one mean free path λ, which isn't calculated. Correlations that make electrons heavier are left out."], "values": {"plasma_frequency_eV": 1.97, "rms_fermi_velocity_1e5_m_per_s": 3.61, "resistivity_times_mean_free_path_1e-16_ohm_m2": 49.4, "lowest_plasma_frequency_eV": 1.82, "highest_plasma_frequency_eV": 2.23, "resistivity_times_mean_free_path_along_best_axis_1e-16_ohm_m2": 39.0, "resistivity_times_mean_free_path_along_worst_axis_1e-16_ohm_m2": 57.1}, "structure": {"cell": {"a": 11.396, "c": 8.876}, "sites": [["Ba", "3a", 0, 0, 0], ["Pt", "18h", 0.1432, 0.8568, 0.5765], ["Ga", "18g", 0.3876, 0, 0.5], ["Ga", "18h", 0.0862, 0.9138, 0.321]], "relaxed_in": "r²SCAN", "starting_structure": "a calculated one from the Alexandria database"}, "ground_state": {"method": "r²SCAN", "program": "dft", "energy_above_hull_meV_per_atom": 39, "magnetic_order": "none"}, "notes_on_the_results": {"notes": ["The plasma frequency is 1.82 eV in the ab plane and 2.23 along c, with a root mean square of 1.97. On their own k-mesh, these sums have 0.20 states per eV and atom at the Fermi level.", "The resistivity times λ is 57.1 × 10⁻¹⁶ Ω m² in the ab plane and 39.0 along c, with a harmonic mean of 49.4."]}, "run_times": {"this_property": ["r²SCAN single point with band energies, 15 runs (19 atoms, 175 k-points): from 13 s (bands at 34 k-points) to 4.3 min (bands at 936 k-points) on 16 vCPUs, summing to 27 min.", "BoltzTraP2, band interpolation and Boltzmann transport, 5 runs (19 atoms, 6 bands): from 2 s (34 irreducible k-points) to 10 s (1,335 irreducible k-points) on 4 vCPUs (AMD EPYC), summing to 22 s.", "BoltzTraP2, band interpolation and Boltzmann transport (19 atoms, 6 bands, 3,744 irreducible k-points): 59 s on 32 vCPUs (AMD EPYC).", "Together these used 7.7 vCPU-hours."]}}